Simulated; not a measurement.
{"formula": "TlMnPuCl6", "space_group": "P-31c", "property": "relaxed structure and formation energy", "method": {"name": "r²SCAN+U (U = 1.7 eV on Mn and 1 eV on Pu)", "program": "dft", "known_error": "On 18 oxides and halides of Np and Pu in our tests, each left out of the fit of its elements' energies, it missed measured formation enthalpies by 0.04 eV per atom on average, but, partly against estimated enthalpies, it put some halides 0.05 to 0.27 too low."}, "notes": ["A learned potential took the relaxation's first steps, and DFT finished it. No distortion of lower symmetry was looked for, except any that an order of spins or orbitals brings, so the crystal may be unstable against one.", "The values with spin–orbit coupling rest on a further run, with no atom moved and the spins started along c. All the others leave it out.", "The hull is built from a list of measured and predicted phases of these elements, in the same method. Most of those were relaxed by a learned potential and then loosely by DFT, which in a few left the potential's cell as it was.", "The energies of the metals with a U, and of O₂, F₂ and Cl₂, each have a shift that is fitted to measured formation enthalpies.", "The density takes Pu's mass number as 244.", "The formation energy is relative to hcp Tl, Mn's fitted energy, Pu's fitted energy and Cl₂'s fitted energy.", "Our list of phases has no other structure of this formula, so none was compared.", "The moments on plutonium are the spins alone, without the orbital moment, which opposes the spin and is usually as large or larger. The real moments on plutonium, and their order, may be quite different, or they may vanish. With five 5f electrons plutonium's real moment is about 1 μB at most, and with six it is zero, so a larger spin here doesn't mean a larger real moment.", "Plutonium has no stable isotope, so this crystal is radioactive.", "The formation energy isn't corrected for spin–orbit coupling.", "In our tests on five chlorides and bromides, the gap in r²SCAN with a U was up to 1.5 eV too narrow.", "With spin–orbit coupling a gap in r²SCAN+U is usually too narrow, so it needn't be nearer the real one than the gap without.", "r²SCAN+U can choose the wrong magnetic order, or give one to a crystal that really has none."], "caution": "Some of these results are doubtful; see the notes after them.", "structure": {"cell": {"a": 6.918, "c": 13.703}, "sites": [["Tl", "2b", 0, 0, 0], ["Mn", "2c", "1/3", "2/3", 0.25], ["Pu", "2d", "2/3", "1/3", 0.25], ["Cl", "12i", 0.0198, 0.3795, 0.1417]], "relaxed_in": "r²SCAN+U (U = 1.7 eV on Mn and 1 eV on Pu)", "before_relaxation": {"source": "a calculated one from the Alexandria database", "space_group": "P-31c", "cell": {"a": 6.941, "c": 13.882}, "sites": [["Tl", "2b", 0, 0, 0], ["Mn", "2c", "1/3", "2/3", 0.25], ["Pu", "2d", "2/3", "1/3", 0.25], ["Cl", "12i", 0.0202, 0.3806, 0.1443]]}}, "values": {"formation_energy_eV_per_atom": -1.889, "energy_above_hull_meV_per_atom": 33, "band_gap_eV": 2.0, "gap_is_direct": true, "least_direct_gap_eV": 2.0, "density_g_per_cm3": 4.19, "volume_Å3_per_atom": 31.55, "magnetic_order": "antiferromagnetic", "kind_of_order_is_decided_in_this_method": true, "net_moment_μB_per_formula_unit": 0.0, "band_gap_with_spin_orbit_eV": 1.86, "dimensions_of_bonding": 3, "is_polar": false, "nearest_neighbours_Å": {"Mn–Cl": 2.56, "Pu–Cl": 2.74, "Tl–Cl": 3.21}, "neighbours": {"Tl": "6 Cl at 3.21 Å [TlCl₆ octahedron]", "Mn": "6 Cl at 2.56 Å [MnCl₆ octahedron, angles 86 to 95°]", "Pu": "6 Cl at 2.74 Å [PuCl₆ octahedron, angles 79 to 96°]", "Cl": "1 Mn at 2.56 Å, 1 Pu at 2.74 Å and 1 Tl at 3.21 Å"}, "shortest_distances_of_other_pairs_Å": {"Mn–Pu": 3.99}, "lowest_mixture_of_other_formulas": [{"formula": "Tl2PuCl5", "space_group": "Pnma", "share_of_atoms": 0.444, "formation_energy_eV_per_atom": -1.865, "structure_is_from": "Alexandria"}, {"formula": "MnCl2", "space_group": "R-3m", "share_of_atoms": 0.333, "formation_energy_eV_per_atom": -1.637, "structure_is_from": "the Materials Project"}, {"formula": "PuCl3", "space_group": "P6_3/m", "share_of_atoms": 0.222, "formation_energy_eV_per_atom": -2.461, "structure_is_from": "the Materials Project"}], "energy_above_that_mixture_meV_per_atom": 33}, "notes_on_the_results": {"notes": ["Through its 6 Cl, Tl shares corners with 6 Mn and 6 Pu. Through its 6 Cl, Mn shares edges with 3 Pu, and corners with 6 Tl. Through its 6 Cl, Pu shares edges with 3 Mn, and corners with 6 Tl.", "An order of the f orbitals strains the crystal by up to 0.2% and shifts atoms by up to 0.02 Å, which is averaged out in the structure that is given.", "Occupations of the d and f shells' natural orbitals, out of 1 for each spin, with U = 1.7 eV on Mn and 1 eV on Pu: Mn, majority 1.00 × 3, 0.99 × 2 and minority 0.09 × 2, 0.02 × 3; Pu, majority 1.00, 0.99 × 4, 0.07, 0.06 and minority 0.05, 0.04, 0.03, 0.02, 0.01 × 2, 0.00. These 5f orbitals are found without spin–orbit coupling, which would mix them, so the real states are combinations of them.", "The electrons with a U may settle in several states, and this is the lowest that a search found in this cell. The orbitals with a U have less symmetry than the starting structure, and the atoms were free to follow.", "The band gap is direct, at M. The conduction bands are as low at L, to within 0.01 eV."]}, "run_times": {"relaxation_and_ground_state": ["The learned potential PET-OMat, first guess at the structure, which DFT may not use (18 atoms): 8 s on 4 vCPUs (Intel Xeon).", "r²SCAN+U single point, 16 runs (18 atoms, spin-polarised): from 53 s (8 k-points, light settings) to 7.3 min (32 k-points) on 4 vCPUs (Intel Xeon), summing to 38 min.", "r²SCAN+U single point, 16 runs (spin-polarised): from 27 s (36 atoms, 9 k-points, light settings) to 6.2 min (18 atoms, 32 k-points) on 16 vCPUs (Intel Xeon), summing to 19 min.", "r²SCAN+U search for the lowest filling of the orbitals, 3 runs (18 atoms, spin-polarised, light settings): from 78 s (9 k-points) to 25 min (12 k-points) on 4 vCPUs (Intel Xeon), summing to 36 min.", "r²SCAN+U single point, with its SCF unconverged (18 atoms, 32 k-points, spin-polarised): 13 min on 4 vCPUs (Intel Xeon).", "r²SCAN+U relaxation, 6 runs (18 atoms, spin-polarised): from 93 s (75 k-points, 2 steps) to 6.3 min (75 k-points, 3 steps) on 16 vCPUs, summing to 25 min.", "r²SCAN+U single point with band energies, 3 runs (18 atoms, spin-polarised): from 50 s (12 k-points, bands at 12 k-points) to 2.5 min (75 k-points, bands at 28 k-points) on 16 vCPUs, summing to 5.1 min.", "r²SCAN+U+SOC single point with band energies (18 atoms, 12 k-points, bands at 12 k-points): 4.9 min on 16 vCPUs (Intel Xeon).", "r²SCAN+U+SOC single point with band energies (18 atoms, 12 k-points, with a search for the band edges over many further k-points): 29 min on 32 vCPUs (Intel Xeon).", "Together these used 36 vCPU-hours."]}}